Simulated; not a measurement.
{"formula": "Sr3CuSn3", "space_group": "C2/m", "property": "Mössbauer parameters", "of": {"nucleus": "119Sn"}, "method": {"name": "r²SCAN", "program": "dft", "known_error": "In our tests its isomer shifts missed 27 measured ones by 0.12 mm/s on average, and its splittings were typically a quarter off, and too large for tin(II)."}, "notes": ["The parameters are for atoms at rest. Velocities are for the γ ray of 23.87 keV. The splitting has the sign of eQVzz, for the excited level's tabulated quadrupole moment Q of −132 mb (Stone, IAEA, INDC(NDS)-0833, 2021). A site's number counts its element's sites in the structure's order.", "The isomer shift is against CaSnO₃ or SnO₂, from the density at the nucleus by a straight line that is fitted to the measured shifts of 27 sites. How well it ranks similar crystals hasn't been tested.", "Spin–orbit coupling is left out, which can move the gradients at and beside Sn. In our tests it moved some heavy elements' by next to nothing, and Bi's in Bi₂Se₃ by over half.", "Where the asymmetry is near 1, the signs and Vzz's axis say little."], "structure": {"cell": {"a": 11.753, "b": 4.867, "c": 15.935, "beta": 110.83}, "sites": [["Sr", "4i", 0.0414, 0, 0.3874], ["Sr", "4i", 0.096, 0, 0.9184], ["Sr", "4i", 0.2494, 0, 0.2343], ["Cu", "4i", 0.2518, 0, 0.6014], ["Sn", "4i", 0.3597, 0, 0.4594], ["Sn", "4i", 0.386, 0, 0.9224], ["Sn", "4i", 0.4518, 0, 0.7592]], "relaxed_in": "r²SCAN", "starting_structure": "a calculated one from the Alexandria database"}, "values": {"sites": {"Sn1": {"isomer_shift_mm_per_s": 1.98, "quadrupole_splitting_mm_per_s": -1.34, "Vzz_1e21_V_per_m2": 16.2, "asymmetry": 0.06, "Vzz_axis": "along a"}, "Sn2": {"isomer_shift_mm_per_s": 1.98, "quadrupole_splitting_mm_per_s": 1.43, "Vzz_1e21_V_per_m2": 15.1, "asymmetry": 0.98}, "Sn3": {"isomer_shift_mm_per_s": 1.95, "quadrupole_splitting_mm_per_s": -1.61, "Vzz_1e21_V_per_m2": 19.3, "asymmetry": 0.22, "Vzz_axis": "towards a neighbouring Sn"}}, "mean_isomer_shift_mm_per_s": 1.97}, "ground_state": {"method": "r²SCAN", "program": "dft", "energy_above_hull_meV_per_atom": 43, "magnetic_order": "none"}, "notes_on_the_results": {"notes": ["At Sn2 the asymmetry is so near 1 that the quadrupole splitting and Vzz have no sign.", "By Löwdin's projections, Sn1's valence shell holds 1.40 s and 3.08 p electrons, of which the p orbital along the axis of Vzz holds 0.86 electrons, and the two across it 1.11 each on average; Sn2's valence shell holds 1.32 s and 3.00 p electrons, of which the p orbital along the axis of Vzz holds 0.83 electrons, and the two across it 1.09 each on average; Sn3's valence shell holds 1.34 s and 3.15 p electrons, of which the p orbital along the axis of Vzz holds 0.83 electrons, and the two across it 1.16 each on average. These counts move charge from anions to cations, so they compare only between sites with like neighbours, and to about 0.03 electron. In our tests such counts followed large changes of a gradient, but not always those of about 10%. In a few test crystals an s electron was worth about +3.6 mm/s of shift, and a p electron −0.4."]}, "run_times": {"this_property": ["r²SCAN single point with electric field gradients, 2 runs (14 atoms): 20 s (240 k-points) and 31 s (432 k-points) on 16 vCPUs (AMD EPYC).", "r²SCAN single point (14 atoms, 240 k-points): 28 s on 16 vCPUs (AMD EPYC).", "Together these used 21 vCPU-minutes."]}}